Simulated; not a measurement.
{"formula": "LaCoO3", "space_group": "C2/c", "property": "effective masses", "method": {"name": "r²SCAN+U without spin–orbit coupling or phonons, as the bare bands' conductivity masses, averaged over each edge's carriers at 300 K", "program": "The DFT code and BoltzTraP2 26.3.1"}, "notes": ["A carrier's mass is the harmonic mean over directions.", "The distance to the next band is the least at one k-point, among the states within 0.1 eV of the edge.", "Coordinates of k are in the reciprocal axes of the conventional cell.", "The remaining notes are on the crystal's structure and ground state.", "A crystal with this formula and space group has been made, but this one began from another, predicted structure, and needn't have the same arrangement of atoms.", "In a compound of low-spin Fe, Co or Ni without moments, the gap in r²SCAN+U can be too wide as well as too narrow."], "caution": "Some of these results are doubtful; see the notes after them.", "structure": {"cell": {"a": 5.331, "b": 9.175, "c": 4.827, "beta": 100.44}, "sites": [["La", "4e", 0, 0.3327, 0.25], ["Co", "4a", 0, 0, 0], ["O", "4e", 0, 0.8384, 0.25], ["O", "8f", 0.2441, 0.0795, 0.3058]], "relaxed_in": "r²SCAN+U (U = 2.3 eV on Co)", "starting_structure": "a calculated one from the Alexandria database"}, "values": {"electron_mass_mₑ": 1.3, "electron_masses_by_direction_mₑ": {"at 20° from the normal to the ab plane": 0.82, "at 20° from a": 1.5, "along b": 2.4}, "electron_density_of_states_mass_mₑ": 1.4, "effective_density_of_conduction_states_at_300_K_per_cm3": 4e+19, "conduction_bottom_at": "Γ", "distance_to_the_next_conduction_band_eV": 0.12, "hole_mass_mₑ": 3.1, "hole_masses_by_direction_mₑ": {"at 6° from a": 1.7, "at 6° from the normal to the ab plane": 3.4, "along b": 12}, "hole_density_of_states_mass_mₑ": 4.3, "effective_density_of_valence_states_at_300_K_per_cm3": 2.2e+20, "valence_top_at": "zone-boundary point k = (0, 1, 0)", "distance_to_the_next_valence_band_eV": 0.2}, "ground_state": {"method": "r²SCAN+U", "program": "dft", "energy_above_hull_meV_per_atom": 56, "magnetic_order": "none"}, "notes_on_the_results": {"notes": ["The remaining notes are on the crystal's structure and ground state.", "The crystal lies 56 meV per atom above another structure of this formula, one from the Materials Project in space group R-3c."], "on_the_method": {"known_error": "We have no test on bands as narrow as its holes', whose masses depend strongly on the functional and the U, and whose real carriers often hop as small polarons."}}, "run_times": {"this_property": ["r²SCAN+U single point with band energies, 5 runs (10 atoms, 336 k-points): from 8 s (bands at 128 k-points) to 14 s (bands at 320 k-points) on 16 vCPUs (AMD EPYC), summing to 56 s.", "BoltzTraP2, band interpolation and Boltzmann transport (10 atoms, 5 bands, 644 irreducible k-points): 9 s on 4 vCPUs (AMD EPYC).", "Together these used 16 vCPU-minutes."]}}